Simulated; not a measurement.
{"formula": "Fe3NiSi", "space_group": "P2_13", "property": "Bader charges", "method": {"name": "r²SCAN, with Bader's analysis of the density", "program": "our DFT code", "known_error": "In our tests on over 100 crystals, our DFT code's and VASP's mean charges of an element differed by 0.01 e in the median, and by about 0.3 e at most, in perchlorates, where our DFT code's match a calculation with all the electrons."}, "notes": ["A Bader charge is not an oxidation state: in a salt it's usually smaller, and in an alloy it also counts how the atoms share the space.", "Our own script averages the atoms' charges, and gives any maximum of the density on a bond between two like atoms of a non-metal or metalloid to those atoms.", "Electrons between the atoms, as in an electride, count as an atom's unless the density has a maximum there.", "The remaining notes are on the crystal's structure and ground state.", "r²SCAN puts the magnetic metals Cr, Fe and Co too low in energy beside many of their compounds, so one that has been made can seem unstable, most of all where that element is among its competing phases.", "r²SCAN can give a metal moments that are too large, or that the real one lacks, and can choose the wrong order."], "structure": {"cell": {"a": 6.138}, "sites": [["Fe", "12b", 0.0433, 0.1277, 0.7962], ["Ni", "4a", 0.5658, 0.5658, 0.5658], ["Si", "4a", 0.1838, 0.1838, 0.1838]], "relaxed_in": "r²SCAN", "starting_structure": "a calculated one from the Materials Project"}, "values": {"mean_charges_e": {"Fe": 0.27, "Ni": -0.7, "Si": -0.1}, "mean_basin_volumes_Å3": {"Fe": 11.2, "Ni": 11.9, "Si": 12.2}}, "ground_state": {"method": "r²SCAN", "program": "our DFT code", "energy_above_hull_meV_per_atom": 4, "magnetic_order": "ferromagnetic"}, "run_times": {"this_property": ["Our DFT code, r²SCAN single point with Bader charges (20 atoms, 432 k-points, spin-polarised): 88 s on 16 vCPUs (Intel Xeon)."]}}